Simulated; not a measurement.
{"formula": "BaGeO3", "space_group": "P-62m", "property": "band gap under pressure", "method": {"name": "r²SCAN, from cells of slightly less and more volume with the shape and atoms relaxed, at 0 K", "program": "dft", "known_error": "In our tests of r²SCAN on nine mostly stiff crystals without moments, the gap's dE/d ln V was on average 1.0 eV from the measured one and its dE/dP 7 meV per GPa, though a soft crystal's error per GPa can be many times that."}, "notes": ["The remaining notes are on the crystal's structure and ground state.", "The gap in r²SCAN is typically 20 to 30% too narrow, by our tests."], "caution": "The crystal's structure or ground state is in some doubt; see the notes after the results.", "values": {"gap_slope_with_pressure_meV_per_GPa": 49.2, "gap_slope_with_log_volume_eV": -2.54, "least_direct_gap_slope_with_log_volume_eV": -2.54, "hydrostatic_bulk_modulus_GPa": 51.5}, "structure": {"cell": {"a": 7.327, "c": 5.81}, "sites": [["Ba", "3f", 0.3365, 0, 0], ["Ge", "3g", 0.7412, 0, 0.5], ["O", "3g", 0.229, 0, 0.5], ["O", "6i", 0.6428, 0, 0.2316]], "relaxed_in": "r²SCAN", "starting_structure": "a calculated one from the Alexandria database"}, "ground_state": {"method": "r²SCAN", "program": "dft", "energy_above_hull_meV_per_atom": 77, "band_gap_eV": 3.93, "magnetic_order": "none"}, "notes_on_the_results": {"notes": ["With 2% less and more volume (steps of 0.02 in ln V), and the shape and atoms relaxed, the pressure changes by +1.06 and −1.00 GPa, which is a bulk modulus of 51.5 GPa. Each 1% of volume changes a by 0.47% and c by 0.07%.", "The r²SCAN gap changes by +49 meV when squeezed and by −52 meV when stretched, so dE/d ln V is −2.54 eV and dE/dP is 49.2 meV per GPa.", "The gap stays direct, so the least direct gap has nearly the same slope.", "The remaining notes are on the crystal's structure and ground state.", "The crystal lies 77 meV per atom above another structure of this formula, one from OQMD in space group C2/c.", "Another structure of this formula, one from the Materials Project in space group P2_12_12_1, lies 62 meV per atom below the crystal."]}, "run_times": {"this_property": ["r²SCAN relaxation in a fixed cell, 5 runs (15 atoms, 175 k-points): from 8 s (3 steps) to 49 s (5 steps) on 16 vCPUs, summing to 2.1 min.", "r²SCAN single point with band energies, 3 runs (15 atoms, bands at 28 k-points): from 23 s (36 k-points) to 42 s (4×4×4 k-mesh) on 4 vCPUs (Intel Xeon), summing to 1.8 min.", "Together these used 41 vCPU-minutes."]}}